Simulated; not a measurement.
{"formula": "Cs4CaNi3F12", "space_group": "R-3m", "property": "effective masses", "method": {"name": "r²SCAN+U without spin–orbit coupling or phonons, as the bare bands' conductivity masses, averaged over each edge's carriers at 300 K", "program": "The DFT code and BoltzTraP2 26.3.1"}, "notes": ["A carrier's mass is the harmonic mean over directions.", "The distance to the next band is the least at one k-point, among the states within 0.1 eV of the edge.", "A density-of-states mass is that of one band with both spins which would hold as many carriers.", "The moments are held in their order, which a real crystal may have lost at 300 K. Another order, even of nearly the same energy, can halve or double a heavy mass.", "Values are capped at 50 mₑ. A heavier mass is only rough, and the interpolation's noise can make it far too light.", "These masses can depend strongly on the U, and with the same U two codes differed by a quarter in one of our tests. Real carriers in such a crystal may hop as small polarons, which are left out.", "Coordinates of k are in the reciprocal axes of the conventional cell.", "The remaining notes are on the crystal's structure and ground state.", "In our tests on five chlorides and bromides, the gap in r²SCAN with a U was up to 1.5 eV too narrow. We have tested no fluoride, whose gap may be several eV too narrow.", "r²SCAN+U can choose the wrong magnetic order, or give one to a crystal that really has none."], "caution": "Some of these results are doubtful; see the notes after them.", "structure": {"cell": {"a": 6.222, "c": 30.075}, "sites": [["Cs", "6c", 0, 0, 0.1307], ["Cs", "6c", 0, 0, 0.285], ["Ca", "3a", 0, 0, 0], ["Ni", "3b", 0, 0, 0.5], ["Ni", "6c", 0, 0, 0.4102], ["F", "18h", 0.1414, 0.8586, 0.4564], ["F", "18h", 0.1583, 0.8417, 0.6248]], "relaxed_in": "r²SCAN+U (U = 2.4 eV on Ni)", "starting_structure": "a calculated one from the Materials Cloud three-dimensional crystals database, as copied in the data set Massive Atomic Diversity"}, "values": {"electron_mass_mₑ": 46, "electron_masses_by_direction_mₑ": {"in the ab plane": 39, "along c": "over 50"}, "electron_density_of_states_mass_mₑ": 17, "effective_density_of_conduction_states_at_300_K_per_cm3": 1.8e+21, "conduction_bottom_at": "zone-boundary point k = (0, 0.5, 1)", "distance_to_the_next_conduction_band_of_its_spin_eV": 0.0, "distance_to_the_conduction_bottom_of_the_other_spin_eV": 1.05, "hole_mass_mₑ": "over 50", "hole_masses_by_direction_mₑ": {"in the ab plane": "over 50", "along c": "over 50"}, "hole_density_of_states_mass_mₑ": 19, "effective_density_of_valence_states_at_300_K_per_cm3": 2e+21, "valence_top_at": "zone-boundary point k = (0, 0, 1.5)", "distance_to_the_next_valence_band_of_its_spin_eV": 0.0, "distance_to_the_valence_top_of_the_other_spin_eV": 0.17}, "ground_state": {"method": "r²SCAN+U", "program": "dft", "energy_above_hull_meV_per_atom": 0, "magnetic_order": "ferromagnetic", "kind_of_order_is_decided_in_this_method": false}, "notes_on_the_results": {"notes": ["Electrons, whose edge lies at the zone-boundary point k = (0, 0.5, 1): 39.3 mₑ in the ab plane and 72 along c, with a harmonic mean of 46.3. Their density-of-states mass, that of one band with both spins which would hold as many carriers as all their valleys do, is 17.2 mₑ. At the edge's own wavevector, the next band of its spin lies 0.06 eV higher. Among the states within 0.1 eV of the edge, that vertical distance falls to zero. The other spin's edge lies about 1.05 eV higher.", "The valence band comes within 0.02 eV of its top at the zone-boundary point k = (0, 0.5, 1) too.", "Holes, whose edge lies at the zone-boundary point k = (0, 0, 1.5): 50 mₑ in the ab plane and 67 along c, with a harmonic mean of 55. Their band comes within 0.02 eV of that edge at the zone-boundary point k = (0, 0.5, 1), where the gap counts as direct. Their density-of-states mass, that of one band with both spins which would hold as many carriers as all their valleys do, is 18.6 mₑ. Two bands of one spin meet at the edge. The other spin's edge lies about 0.17 eV lower.", "A check of the slopes at some points suggests that the interpolation makes the electrons about 9% too light.", "The remaining notes are on the crystal's structure and ground state.", "The magnetic order is undecided, since the lowest states are too close to rank with confidence."], "on_the_method": {"known_error": "We have no test on magnets or on bands as narrow as its electrons' and holes', whose masses depend strongly on the functional and the U, and whose real carriers often hop as small polarons."}}, "run_times": {"this_property": ["r²SCAN+U single point with band energies, 4 runs (20 atoms, 200 k-points, spin-polarised): from 23 s (bands at 28 k-points) to 1.8 min (bands at 320 k-points) on 16 vCPUs (AMD EPYC), summing to 4.2 min.", "BoltzTraP2, band interpolation and Boltzmann transport (20 atoms, 21 bands, 49 irreducible k-points): 5 s on 4 vCPUs (AMD EPYC).", "Together these used 68 vCPU-minutes."]}}